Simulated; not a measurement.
{"formula": "LaAlGe2O7", "space_group": "P2_1/c", "property": "electric field gradients and quadrupole couplings", "method": {"name": "r²SCAN", "program": "dft", "known_error": "In our tests on 74 crystals, 83 quadrupole couplings of various elements lay typically 10% from the measured ones, and within 25% four times in five, though small ones can be far off."}, "notes": ["The gradients are for atoms at rest. Vzz is the tensor's principal value of largest size. A coupling is the size of eQVzz/h, for the isotope's tabulated quadrupole moment Q (Stone, IAEA, INDC(NDS)-0833, 2021). A site's number counts its element's sites in the structure's order.", "The remaining notes are on the crystal's structure and ground state.", "The gap in r²SCAN is typically 20 to 30% too narrow, by our tests."], "caution": "Some of these results are doubtful; see the notes after them.", "values": {"sites": {"La": {"Vzz_1e21_V_per_m2": 2.96, "asymmetry": 0.29, "isotope": "139La", "quadrupole_coupling_size_MHz": 14.8, "highest_NQR_line_MHz": 3.14}, "Al": {"Vzz_1e21_V_per_m2": -1.52, "asymmetry": 0.44, "Vzz_axis": "at 17° to its shortest bond (to O)", "isotope": "27Al", "quadrupole_coupling_size_MHz": 5.39, "highest_NQR_line_MHz": 1.56}, "Ge1": {"Vzz_1e21_V_per_m2": -6.33, "asymmetry": 0.94, "isotope": "73Ge", "quadrupole_coupling_size_MHz": 30.0, "highest_NQR_line_MHz": 4.62}, "Ge2": {"Vzz_1e21_V_per_m2": 9.28, "asymmetry": 0.64, "isotope": "73Ge", "quadrupole_coupling_size_MHz": 44.0, "highest_NQR_line_MHz": 7.07}, "O1": {"Vzz_1e21_V_per_m2": 9.1, "asymmetry": 0.38, "isotope": "17O", "quadrupole_coupling_size_MHz": 5.63, "highest_NQR_line_MHz": 1.65}, "O2": {"Vzz_1e21_V_per_m2": 11.0, "asymmetry": 0.28, "isotope": "17O", "quadrupole_coupling_size_MHz": 6.79, "highest_NQR_line_MHz": 2.01}, "O3": {"Vzz_1e21_V_per_m2": 9.72, "asymmetry": 0.09, "isotope": "17O", "quadrupole_coupling_size_MHz": 6.01, "highest_NQR_line_MHz": 1.8}, "O4": {"Vzz_1e21_V_per_m2": 10.9, "asymmetry": 0.4, "isotope": "17O", "quadrupole_coupling_size_MHz": 6.74, "highest_NQR_line_MHz": 1.96}, "O5": {"Vzz_1e21_V_per_m2": 10.1, "asymmetry": 0.61, "isotope": "17O", "quadrupole_coupling_size_MHz": 6.27, "highest_NQR_line_MHz": 1.77}, "O6": {"Vzz_1e21_V_per_m2": 8.42, "asymmetry": 0.08, "isotope": "17O", "quadrupole_coupling_size_MHz": 5.21, "highest_NQR_line_MHz": 1.56}, "O7": {"Vzz_1e21_V_per_m2": 9.85, "asymmetry": 0.62, "isotope": "17O", "quadrupole_coupling_size_MHz": 6.1, "highest_NQR_line_MHz": 1.72}}}, "structure": {"cell": {"a": 7.322, "b": 6.57, "c": 12.871, "beta": 117.5}, "sites": [["La", "4e", 0.2381, 0.146, 0.4749], ["Al", "4e", 0.2153, 0.1056, 0.7308], ["Ge", "4e", 0.2062, 0.6557, 0.4482], ["Ge", "4e", 0.3019, 0.5927, 0.7174], ["O", "4e", 0.0029, 0.6661, 0.9112], ["O", "4e", 0.1647, 0.6784, 0.1874], ["O", "4e", 0.1991, 0.0513, 0.8623], ["O", "4e", 0.2273, 0.1123, 0.2759], ["O", "4e", 0.2442, 0.5069, 0.5717], ["O", "4e", 0.4053, 0.6812, 0.9749], ["O", "4e", 0.4312, 0.1239, 0.7019]], "relaxed_in": "r²SCAN", "starting_structure": "a calculated one from the Materials Project"}, "ground_state": {"method": "r²SCAN", "program": "dft", "energy_above_hull_meV_per_atom": 2, "magnetic_order": "none"}, "notes_on_the_results": {"notes": ["By Löwdin's projections, Al's p orbital along the axis of Vzz holds 0.43 electrons, and the two across it 0.40 each on average. These counts move charge from anions to cations, so they compare only between sites with like neighbours, and to about 0.03 electron. In our tests an imbalance of under 0.2 electron followed the gradient poorly.", "Where the asymmetry is near 1, Vzz's sign and axis say little."]}, "run_times": {"this_property": ["r²SCAN single point with electric field gradients (44 atoms, 80 k-points): 22 s on 16 vCPUs (AMD EPYC).", "r²SCAN single point (44 atoms, 80 k-points): 37 s on 16 vCPUs (AMD EPYC).", "Together these used 16 vCPU-minutes."]}}